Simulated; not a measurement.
{"formula": "Mg2CdZnO4", "space_group": "I-42m", "property": "point defect", "of": {"defect": "Zn vacancy"}, "method": {"name": "HSE06 supercell at one k-point, with the atoms held where r²SCAN left them after a search in PBEsol, and corrected for its size", "program": "VASP 6.6.1, with our DFT code for the band gap and the permittivities, and pydefect 0.10.1 for the correction", "known_error": "This sort of defect wasn't checked systematically, but donors' levels deeper than 0.1 eV were 0.3 eV from measured ones on average, and anion vacancies' 0.5 eV; it binds localised holes less deeply than our study in r²SCAN, by up to 2 eV in the widest gaps."}, "notes": ["Charges from +4 to −2 were calculated, in a supercell of 80 atoms whose images lie 10.4 Å apart. There, at one mean-value k-point, away from Γ, VASP relaxed 40 defect structures with PBEsol, and then, with r²SCAN, the best at each charge that the defect held. A relaxation stops, often at its first step in the second functional, once it is predicted to gain under 4 meV more in the first or 8 meV in the second, and that gain is counted. One that runs out of steps may have up to 50 meV left. The size correction (after Kumagai and Oba) uses a static permittivity of 7.2 to 7.5 by axis.", "The remaining notes are on the crystal's structure and ground state.", "The gap of an oxide of Zn, Cd, In or tetravalent Sn in r²SCAN is often half the real one."], "caution": "Some of these results are doubtful; see the notes after them.", "structure": {"cell": {"a": 4.707, "c": 9.241}, "sites": [["Mg", "4d", 0, 0.5, 0.25], ["Cd", "2a", 0, 0, 0], ["Zn", "2b", 0, 0, 0.5], ["O", "8i", 0.2304, 0.2304, 0.3649]], "relaxed_in": "r²SCAN", "starting_structure": "a calculated one from the Alexandria database"}, "values": {"stable_charges": null, "transition_levels": null}, "ground_state": {"method": "r²SCAN", "program": "our DFT code", "energy_above_hull_meV_per_atom": 99, "magnetic_order": "none"}, "notes_on_the_results": {"notes": ["VASP then ran HSE06 on four of the defect's structures and on the perfect cell, with the atoms held. Those are the states that were stable in r²SCAN or might become so, and the hybrid hasn't tested any other charge. The valence-band top is the perfect cell's highest level, moved by r²SCAN's step from its k-point to the true top, and the gap of 3.0 eV is HSE06's by our DFT code.", "Its levels in HSE06 aren't settled, since not every run finished soundly.", "Counting from the valence-band top, the study from r²SCAN's energies, in the same gap, has (+4/0) not settled; (0/−1) not settled; (−1/−2) at 2.26 eV. That study's energy at a charge of −1 isn't plain r²SCAN's, whose self-interaction tends to spread a carrier. The trapped hole's energy is taken from its orbital, as calculated in the same structure without that carrier. Not all of that study's levels are settled.", "These further numbers aren't settled. By HSE06's own states, at +4, −1 and −2, (+4/−1) lies 0.29 eV above the valence-band top, and (−1/−2) lies 1.09 eV below the conduction-band bottom."]}, "run_times": {"this_property": ["Our DFT code, r²SCAN single point (8 atoms, 5×5×5 k-mesh): 4 s on 4 vCPUs (AMD EPYC 9R45).", "Our DFT code, HSE06 single point with band energies (8 atoms, 5×5×5 k-mesh, bands at 1 k-point): 26 s on 16 vCPUs (Intel Xeon).", "Our DFT code, r²SCAN single point with band energies (8 atoms, 6×6×6 k-mesh, bands at 4 k-points): 7 s on 4 vCPUs (Intel Xeon).", "Our DFT code, r²SCAN DFPT Γ-point phonons, permittivity and Born charges with their ground state (8 atoms, 128 k-points, further k-points of its own for the field's response): 39 s on 4 vCPUs (AMD EPYC).", "pydefect, finite-size charge corrections, 51 runs: 1 to 6 s each on 4 vCPUs, summing to 2.2 min.", "Its runs, timed or not, include those on the perfect crystal, and the semilocal search for the defect's structures."]}}